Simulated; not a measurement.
{"formula": "LaTiTa3O11", "space_group": "C2", "property": "band gap under pressure", "method": {"name": "r²SCAN, from cells of slightly less and more volume with the shape and atoms relaxed, at 0 K", "program": "dft", "known_error": "In our tests of r²SCAN on nine mostly stiff crystals without moments, the gap's dE/d ln V was on average 1.0 eV from the measured one and its dE/dP 7 meV per GPa, though a soft crystal's error per GPa can be many times that."}, "notes": ["The slopes leave out spin–orbit coupling, which can change them.", "The remaining notes are on the crystal's structure and ground state.", "In a wide-gap oxide of Ti, V, Nb, Ta, Mo or W, the gap in r²SCAN is typically 0 to 15% below the measured edge of absorption, by our tests."], "caution": "Some of these results are doubtful; see the notes after them.", "structure": {"cell": {"a": 6.113, "b": 10.95, "c": 12.292, "beta": 90.24}, "sites": [["La", "2a", 0, 0, 0], ["La", "2b", 0, 0.3336, 0.5], ["Ti", "4c", 0.168, 0.4944, 0.2512], ["Ta", "2a", 0, 0.3356, 0], ["Ta", "2b", 0, 0.0024, 0.5], ["Ta", "4c", 0.1335, 0.1627, 0.2487], ["Ta", "4c", 0.1771, 0.8409, 0.2504], ["O", "4c", 0.0028, 0.9938, 0.7867], ["O", "4c", 0.0077, 0.3313, 0.2864], ["O", "4c", 0.1018, 0.1928, 0.0924], ["O", "4c", 0.1062, 0.1368, 0.4085], ["O", "4c", 0.1079, 0.7721, 0.7478], ["O", "4c", 0.1242, 0.5394, 0.7517], ["O", "4c", 0.1543, 0.4483, 0.0948], ["O", "4c", 0.1591, 0.8822, 0.4068], ["O", "4c", 0.2319, 0.1641, 0.7497], ["O", "4c", 0.2369, 0.8477, 0.0924], ["O", "4c", 0.2414, 0.4818, 0.4049]], "relaxed_in": "r²SCAN", "starting_structure": "a guess, made by putting other elements into another crystal's structure, and relaxing or resizing it with learned potentials"}, "values": {"gap_slope_with_pressure_meV_per_GPa": null, "gap_slope_with_log_volume_eV": null, "least_direct_gap_slope_with_log_volume_eV": -2.41, "hydrostatic_bulk_modulus_GPa": 181}, "ground_state": {"method": "r²SCAN", "program": "dft", "energy_above_hull_meV_per_atom": 0, "band_gap_eV": 3.4, "band_gap_with_spin_orbit_eV": 3.33, "magnetic_order": "none"}, "notes_on_the_results": {"notes": ["With 2% less and more volume (steps of 0.02 in ln V), and the shape and atoms relaxed, the pressure changes by +3.76 and −3.48 GPa, which is a bulk modulus of 181 GPa. Each 1% of volume changes a by 0.28%, b by 0.49% and c by 0.24%, and the angles too.", "The r²SCAN gap changes by +11 meV when squeezed and by −3 meV when stretched. Those make no single slope. The squeezed side alone gives a dE/d ln V of −0.55 eV and the stretched side −0.13, and neither counts as a result.", "The least direct gap changes by +49 meV when squeezed and by −47 meV when stretched, so its dE/d ln V is −2.41 eV and its dE/dP is 13.3 meV per GPa."]}, "run_times": {"this_property": ["r²SCAN relaxation in a fixed cell, 9 runs (32 atoms, 108 k-points): from 51 s (4 steps) to 2.0 min (7 steps) on 16 vCPUs (AMD EPYC), summing to 12 min.", "r²SCAN single point with band energies, 3 runs (32 atoms, bands at 32 k-points): from 16 s (30 k-points) to 20 s (24 k-points) on 16 vCPUs (AMD EPYC), summing to 52 s.", "Together these used 3.5 vCPU-hours."]}}